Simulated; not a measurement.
{"formula": "Sr2PdCu2", "space_group": "C2/m", "property": "Bader charges", "method": {"name": "r²SCAN, with Bader's analysis of the density", "program": "our DFT code", "known_error": "In our tests on over 100 crystals, our DFT code's and VASP's mean charges of an element differed by 0.01 e in the median, and by about 0.3 e at most, in perchlorates, where our DFT code's match a calculation with all the electrons."}, "notes": ["Sites are numbered by element in the order of the structure's list, and are given only where an element's atoms differ by 0.05 e or more.", "A Bader charge is not an oxidation state: in a salt it's usually smaller, and in an alloy it also counts how the atoms share the space.", "Our own script averages the atoms' charges, and gives any maximum of the density on a bond between two like atoms of a non-metal or metalloid to those atoms.", "Electrons between the atoms, as in an electride, count as an atom's unless the density has a maximum there."], "structure": {"cell": {"a": 11.192, "b": 4.349, "c": 11.32, "beta": 115.93}, "sites": [["Sr", "4i", 0.095, 0, 0.3891], ["Sr", "4i", 0.3, 0, 0.8629], ["Pd", "4i", 0.4289, 0, 0.1832], ["Cu", "4i", 0.0368, 0, 0.9157], ["Cu", "4i", 0.398, 0, 0.393]], "relaxed_in": "r²SCAN", "starting_structure": "a calculated one from the Alexandria database"}, "values": {"mean_charges_e": {"Sr": 1.32, "Pd": -1.16, "Cu": -0.74}, "charges_of_unlike_sites_e": {"Sr1": 1.27, "Sr2": 1.36, "Cu1": -0.51, "Cu2": -0.97}, "mean_basin_volumes_Å3": {"Sr": 21.1, "Pd": 29.4, "Cu": 26.1}}, "ground_state": {"method": "r²SCAN", "program": "our DFT code", "energy_above_hull_meV_per_atom": 50, "magnetic_order": "none"}, "run_times": {"this_property": ["Our DFT code, r²SCAN single point with Bader charges (10 atoms, 450 k-points): 24 s on 16 vCPUs (AMD EPYC)."]}}